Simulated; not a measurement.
{"formula": "CsAgS", "space_group": "Cmcm", "property": "refractive index and optical absorption", "method": {"name": "r²SCAN+rVV10 by independent particles, moved to HSE06's gap, without excitons, local fields, phonons or spin–orbit coupling", "program": "dft", "known_error": "In our tests on 54 crystals with direct gaps over 1.2 eV, it missed the refractive index measured below the gap by 3% on average, while Abbe numbers were about a quarter too high, and absorption near the edge was often only half the measured."}, "notes": ["The onsets share the error of HSE06's gap. In our tests on 80 compounds of Cu or Ag, HSE06 missed the measured gap by 0.35 eV on average, and was usually too narrow.", "Coordinates of k are in the reciprocal axes of the conventional cell.", "The remaining notes are on the crystal's structure and ground state.", "r²SCAN+rVV10 puts Cu's and Ag's filled d levels too high, so such a compound's gap is typically 0.6 to 1.1 eV too narrow, and can close."], "structure": {"cell": {"a": 6.958, "b": 8.646, "c": 6.395}, "sites": [["Cs", "4c", 0, 0.376, 0.25], ["Ag", "4a", 0, 0, 0], ["S", "4c", 0, 0.7987, 0.25]], "relaxed_in": "r²SCAN+rVV10", "starting_structure": "a calculated one from the Open Quantum Materials Database"}, "values": {"refractive_index_at_long_wavelengths": 2.08, "electronic_permittivity": 4.32, "refractive_index_at_589_nm": 2.18, "refractive_index_at_589_nm_by_polarisation": {"along a": 2.01, "along b": 2.24, "along c": 2.27}, "birefringence_at_long_wavelengths": 0.214, "birefringence_at_589_nm": 0.257, "abbe_number": 14, "onset_of_direct_absorption_at_1_per_μm_eV": 3.53, "onset_above_band_gap_eV": 0.58, "onset_of_direct_absorption_at_10_per_μm_eV": 3.88, "direct_absorption_at_589_nm_per_μm": 0, "efficiency_of_an_ideal_solar_cell_0.5_μm_thick_by_direct_absorption_percent": 1.1}, "ground_state": {"method": "r²SCAN+rVV10", "program": "dft", "energy_above_hull_meV_per_atom": 0, "magnetic_order": "none"}, "notes_on_the_results": {"notes": ["Every transition is moved up by 0.65 eV, which makes the least direct gap 3.27 eV, as in HSE06. The band gap in HSE06 is 2.95 eV, and without phonons nothing is absorbed between the two.", "The transition across r²SCAN+rVV10's least direct gap, at a point near k = (0, 0.15, 0), is weak: its Kane energy 2|p|²/m is 0.05 eV, as a mean over polarisations (0.16 along a, 0.00 along b and 0.00 along c). The first transition at that point whose mean Kane energy is 1 eV or more lies 0.45 eV higher.", "Some polarisation reaches 1 per μm at 3.49 eV, and at 3.66 eV all of them do, a spread of 0.16 eV. By axis, it is first reached at 3.66 eV along a, 3.61 eV along b and 3.49 eV along c.", "Up to 10 eV, the mean ε₂, smoothed by 0.1 eV, has peaks of 7.4 at 5.3 eV and 3.7 at 8.1 eV.", "Sunlight (AM1.5G) offers 2.2 mA/cm² above the band gap of 2.95 eV, of which a film 500 nm thick on a mirror, with no reflection at its front, absorbs 0.5 by direct transitions. With only the radiative loss of a perfect absorber with that gap, a film's efficiency would be 1.1%. With so indirect a gap a real film also absorbs with a phonon's help, as silicon does, and could be far more efficient.", "The remaining notes are on the crystal's structure and ground state.", "An estimate puts this formula's other structure higher. It rests on a stored DFT result in the DFT code's r²SCAN, shifted by a fit to the scale of the DFT code's r²SCAN+rVV10. Only the shift depends on a structure that a learned potential relaxed."]}, "run_times": {"this_property": ["HSE06 single point with band energies (6 atoms, 48 k-points, bands at 2 k-points): 9 s on 16 vCPUs (AMD EPYC).", "r²SCAN+rVV10 single point with independent-particle optics (6 atoms, 96 k-points, 48-point k-mesh for the optics, 68 bands, k·p interpolation between the k-points): 27 s on 4 vCPUs (AMD EPYC).", "r²SCAN+rVV10 single point with independent-particle optics (6 atoms, 96 k-points, 1 k-point for the optics, 15 empty bands): 12 s on 4 vCPUs (AMD EPYC).", "Together these used 5.0 vCPU-minutes."]}}